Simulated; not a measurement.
{"property": "core-level binding energies and their shifts (XPS)", "surface": "bare TiN(100)", "species": "What this step leaves on the surface.", "step": "Dissociative adsorption, on bare TiN(100): Hf(NEtMe)₄ dissociates at its bond to NEtMe", "equation": "Hf(NEtMe)₄ → Hf(NEtMe)₃* + NEtMe*", "notation": "A star marks what is bound to the surface. NEtMe is ethylmethylamido.", "molecules": ["Hf(NEtMe)₄, tetrakis(ethylmethylamido)hafnium (TEMAH)"], "structure_from": "r²SCAN+rVV10 in our DFT code relaxed it, after a search with a learned potential. In that functional the step's energy is -2.64 eV, where a negative one is downhill. That doesn't show that the step occurs, and the product may have lower forms.", "series": ["Core levels after a step on several surfaces: Hf(NEtMe)₄ dissociates at its bond to NEtMe, changing the surface", "Core levels after a step on bare TiN(100): M(NEtMe)₄ dissociates at its bond to NEtMe, changing the central atom M", "Core levels after a step on bare TiN(100): HfL₄ dissociates at its bond to L, changing the ligand L"], "slab": "The slab was cut from the bulk crystal, with 4 atomic layers. The lowest 2 are held at the bulk's places. Here its cell has 52 Ti, 56 N, Hf, 12 C and 32 H in all, on 1.16 nm², which makes 0.86 of the added species per nm².", "definition": "A binding energy is the energy that takes one electron out of that atom's core shell, with the other electrons relaxed and the nuclei held, as in the main line of an X-ray photoelectron spectrum (XPS). It counts from the Fermi level. For a shift from a gas, the clean face's work function is added. A shift is this line less the other, so that a positive one is a higher binding energy. Its initial-state part is the change in the depth of the shell's Kohn–Sham level without a hole, and its final-state part is the rest, which is negative where the hole is better screened. Satellites, multiplets and vibrations are left out.", "method": "Plane-wave PAW DFT in VASP 6.6.1, in r²SCAN, RPBE and PBEsol, all on that one structure, with a cutoff of 450 eV, real-space projectors, Gaussian smearing of 0.15 eV, a Γ-centred 3×3 mesh, and the Coulomb kernel cut off across the vacuum. The PAW files are Ti_sv, N_GW, Hf_sv_GW, C and H. Each energy is the difference of two self-consistent total energies, with and without the hole (ΔSCF). The hole is spherical and has no spin, and the rest of the core is frozen. The runs have no spin. The electron goes to the Fermi level. Our own classical correction, for a charge and its mirror image with the calculated dipole, takes out the repulsion of the hole's periodic images. Charges are Bader's, from critic2, and count the hole's own. They're only a rough guide to a shift, since a hole makes its atom's basin swell, and the border between two atoms of one element moves easily. So a species' gain of Bader electrons overstates what the hole draws from the slab, most of all where its atom is bonded to the surface. A bond here is a distance within about 0.4 Å of the sum of two covalent radii.", "scale": "The calculation gives only differences, so each functional is made to match one measured line of each element, which no shift depends on: Hf 4f7/2 at 14.2 eV from the Fermi level in hafnium (as given by the X-Ray Data Booklet); N 1s at 405.52 eV in NH3 gas (as given by Jana and Herbert, 2023); C 1s at 290.84 eV in CH4 gas (as given by Wang and Chong, 2025); Ti 2p3/2 at 453.8 eV from the Fermi level in titanium (as given by the X-Ray Data Booklet).", "known_errors": "Our lab check was on faces of metals, clean and with atoms or small molecules. r²SCAN missed 19 measured shifts of the substrate's own top atoms by 0.07 eV on average, or 20% of their mean size (RPBE by 0.06 eV and PBEsol by 0.06 eV), and by 0.1 at most, and had the right sign in 15 of the 15 of 0.2 eV or more. It missed 34 binding energies by 0.20 eV on average, or 0.05% (RPBE by 0.26 eV and PBEsol by 0.27 eV), and by 0.7 at most. In a change of those from one species or surface to another it missed by 0.29 eV, or 23% of the changes' mean size. That met our own marks. It had no case like this one, with such a species on this sort of substrate, so these values' errors may be larger. A transition metal's own line in a compound is less sure: r²SCAN missed 6 measured shifts of Ti, Cr, Fe and Co between gases by 0.45 eV on average, or 18% (HSE06 by 0.30 eV). The scale of Hf and Ti is set in a metallic crystal, and carries over to other materials less well. On such scales r²SCAN's binding energies of gases were off from measurements by -0.1 to +0.1 eV for Sn, -1.2 to -0.3 eV for Ti, -1.1 to -0.3 eV for Cr, +0.3 to +0.4 eV for Fe and +0.2 to +0.9 eV for Co (at most 0.3%), and no other element was tested. A distance between such a line and another element's has that error too, and shifts between like compounds should be surer. On the molecules by which we chose the PAW files, r²SCAN's shifts differed on average from those of all-electron PySCF, whose whole core relaxes, by 0.04 eV for Hf (2%; 3 molecules; 0.25 eV in the final-state part alone), 0.04 eV for N (1%; 8 molecules; 0.02 eV in the final-state part alone), 0.05 eV for C (1%; 10 molecules; 0.03 eV in the final-state part alone) and 0.09 eV for Ti (3%; 3 molecules; 0.10 eV in the final-state part alone). In tests on Al, Cu or Ru, a line moved by 0.02 eV on average and 0.07 at most with the holes twice as far apart, at the same coverage (6 holes, in PBEsol); by 0.01 eV on average and 0.02 at most with a finer k-mesh (6 holes, in PBEsol); by 0.04 eV on average and 0.14 at most with a cutoff of 600 eV and exact projectors (6 holes, in r²SCAN). At the top of a tall species the holes' distance moved one by 0.11 eV. No thicker slab of a metal was tested. No shift of a surface species from a free molecule was checked against measurements, and such a one also has the error of the face's vacuum level. The lines are for this coverage, and include the field of the species in the other cells. In three PBEsol tests outside metals, a quarter of the coverage moved a line by 0.14 to 0.37 eV, or 14 to 27% of the species' change to the vacuum level. A line also depends on its structure: bonds 0.02 Å shorter moved one molecule's Hf 4f by 0.22 eV.", "not_calculated": "The lines of 2 further sorts of atom in or beside the species.", "substrate": {"about": "Its own lines are of a hole in a supercell of 128 atoms of the bulk crystal, at the slab's calculated lattice. The scales' crystals have lattices of their own, so even a pure metal's line can differ a little from the one that sets its scale.", "binding_energy_eV": {"Ti 2p3/2": {"r²SCAN": 454.73, "RPBE": 454.75, "PBEsol": 454.76}, "N 1s": {"r²SCAN": 397.22, "RPBE": 397.22, "PBEsol": 397.43}}, "clean_face's_work_function_eV": {"r²SCAN": 2.71, "RPBE": 2.63, "PBEsol": 2.91}, "work_function_with_the_species_in_r²SCAN_eV": 2.11}, "lines": [{"line": "Hf 4f7/2", "atom": "Hf1", "which_is": "Hf in C9H24HfN3, bonded to 3 N, and to N of the surface", "atoms_like_it_with_itself": 1, "bond_lengths_ang": {"N": [2.04, 2.08, 2.1], "surface N": [2.07]}, "height_over_the_clean_face's_outermost_heavy_atom_ang": 2.2, "binding_energy_eV": {"r²SCAN": 15.77, "RPBE": 15.61, "PBEsol": 15.49}, "shifts": [{"from": "free Hf(NEtMe)4's Hf bonded to 4 N", "eV": {"r²SCAN": -1.66, "RPBE": -1.7, "PBEsol": -1.47}, "initial-state_part_in_r²SCAN_eV": 0.87, "final-state_part_in_r²SCAN_eV": -2.53}], "in_r²SCAN": {"bader_charge_without_and_with_the_hole_e": [2.18, 1.93], "species'_gain_of_bader_electrons_with_the_hole": 1.07, "correction_for_the_hole's_images_already_included_eV": 0.0}}, {"line": "N 1s", "atom": "N2", "which_is": "N in C3H8N, bonded to 2 C, and to Ti of the surface", "atoms_like_it_with_itself": 1, "bond_lengths_ang": {"C": [1.44, 1.45], "surface Ti": [2.01]}, "height_over_the_clean_face's_outermost_heavy_atom_ang": 2.2, "doubt": "With a hole in every cell the work function is under 2 eV, so the species probably draws too many electrons. In one such test, putting the holes twice as far apart cut those by 30%, and the line by 0.11 eV.", "binding_energy_eV": {"r²SCAN": 397.98, "RPBE": 397.93, "PBEsol": 398.04}, "shifts": [{"from": "the substrate's own line", "eV": {"r²SCAN": 0.76, "RPBE": 0.71, "PBEsol": 0.6}, "initial-state_part_in_r²SCAN_eV": -0.25, "final-state_part_in_r²SCAN_eV": 1.01}, {"from": "free Hf(NEtMe)4's N bonded to 2 C and Hf", "eV": {"r²SCAN": -2.06, "RPBE": -2.14, "PBEsol": -1.99}, "initial-state_part_in_r²SCAN_eV": -0.09, "final-state_part_in_r²SCAN_eV": -1.97}], "in_r²SCAN": {"bader_charge_without_and_with_the_hole_e": [-1.24, -1.19], "species'_gain_of_bader_electrons_with_the_hole": 0.56, "correction_for_the_hole's_images_already_included_eV": -0.02}}, {"line": "C 1s", "atom": "C3", "which_is": "C in C9H24HfN3, bonded to 3 H and N", "atoms_like_it_with_itself": 3, "bond_lengths_ang": {"H": [1.09, 1.1, 1.1], "N": [1.47]}, "height_over_the_clean_face's_outermost_heavy_atom_ang": 2.8, "doubt": "With a hole in every cell the work function is under 2 eV, so the species probably draws too many electrons. In one such test, putting the holes twice as far apart cut those by 30%, and the line by 0.11 eV.", "binding_energy_eV": {"r²SCAN": 286.72, "RPBE": 286.59, "PBEsol": 286.51}, "shifts": [{"from": "free Hf(NEtMe)4's C bonded to 3 H and N (the mean of 4 such atoms, at 290.79 eV in r²SCAN, which lie from 290.73 to 290.92)", "eV": {"r²SCAN": -1.36, "RPBE": -1.48, "PBEsol": -1.34}, "initial-state_part_in_r²SCAN_eV": 0.58, "final-state_part_in_r²SCAN_eV": -1.94}], "in_r²SCAN": {"bader_charge_without_and_with_the_hole_e": [0.31, -0.83], "species'_gain_of_bader_electrons_with_the_hole": 0.67, "range_of_the_like_atoms'_initial-state_shifts_from_this_one_eV": [-0.16, 0.13], "correction_for_the_hole's_images_already_included_eV": -0.01}}, {"line": "N 1s", "atom": "N4", "which_is": "N in C9H24HfN3, bonded to 2 C and Hf, and to Ti of the surface", "atoms_like_it_with_itself": 2, "bond_lengths_ang": {"C": [1.47, 1.47], "Hf": [2.1], "surface Ti": [2.42]}, "height_over_the_clean_face's_outermost_heavy_atom_ang": 2.4, "doubt": "With a hole in every cell the work function is under 2 eV, so the species probably draws too many electrons. In one such test, putting the holes twice as far apart cut those by 30%, and the line by 0.11 eV.", "binding_energy_eV": {"r²SCAN": 399.38, "RPBE": 399.3, "PBEsol": 399.4}, "shifts": [{"from": "the substrate's own line", "eV": {"r²SCAN": 2.16, "RPBE": 2.09, "PBEsol": 1.96}, "initial-state_part_in_r²SCAN_eV": 1.01, "final-state_part_in_r²SCAN_eV": 1.15}, {"from": "free Hf(NEtMe)4's N bonded to 2 C and Hf", "eV": {"r²SCAN": -0.67, "RPBE": -0.76, "PBEsol": -0.63}, "initial-state_part_in_r²SCAN_eV": 1.17, "final-state_part_in_r²SCAN_eV": -1.84}], "in_r²SCAN": {"bader_charge_without_and_with_the_hole_e": [-1.31, -1.22], "species'_gain_of_bader_electrons_with_the_hole": 0.63, "range_of_the_like_atoms'_initial-state_shifts_from_this_one_eV": [0.0, 0.15], "correction_for_the_hole's_images_already_included_eV": -0.02}}, {"line": "N 1s", "atom": "N5", "which_is": "N in C9H24HfN3, bonded to 2 C and Hf", "atoms_like_it_with_itself": 1, "bond_lengths_ang": {"C": [1.45, 1.46], "Hf": [2.04]}, "height_over_the_clean_face's_outermost_heavy_atom_ang": 3.3, "doubt": "With a hole in every cell the work function is under 2 eV, so the species probably draws too many electrons. In one such test, putting the holes twice as far apart cut those by 30%, and the line by 0.11 eV.", "binding_energy_eV": {"r²SCAN": 399.11, "RPBE": 399.04, "PBEsol": 399.1}, "shifts": [{"from": "the substrate's own line", "eV": {"r²SCAN": 1.89, "RPBE": 1.82, "PBEsol": 1.67}, "initial-state_part_in_r²SCAN_eV": 0.65, "final-state_part_in_r²SCAN_eV": 1.24}, {"from": "free Hf(NEtMe)4's N bonded to 2 C and Hf", "eV": {"r²SCAN": -0.94, "RPBE": -1.03, "PBEsol": -0.93}, "initial-state_part_in_r²SCAN_eV": 0.81, "final-state_part_in_r²SCAN_eV": -1.75}], "in_r²SCAN": {"bader_charge_without_and_with_the_hole_e": [-1.3, -1.21], "species'_gain_of_bader_electrons_with_the_hole": 0.67, "correction_for_the_hole's_images_already_included_eV": -0.04}}, {"line": "C 1s", "atom": "C6", "which_is": "C in C9H24HfN3, bonded to 2 H, N and C", "atoms_like_it_with_itself": 3, "bond_lengths_ang": {"H": [1.1, 1.11], "N": [1.46], "C": [1.52]}, "height_over_the_clean_face's_outermost_heavy_atom_ang": 2.9, "doubt": "With a hole in every cell the work function is under 2 eV, so the species probably draws too many electrons. In one such test, putting the holes twice as far apart cut those by 30%, and the line by 0.11 eV.", "binding_energy_eV": {"r²SCAN": 286.74, "RPBE": 286.64, "PBEsol": 286.56}, "shifts": [{"from": "free Hf(NEtMe)4's C bonded to 2 H, N and C", "eV": {"r²SCAN": -1.37, "RPBE": -1.47, "PBEsol": -1.37}, "initial-state_part_in_r²SCAN_eV": 0.83, "final-state_part_in_r²SCAN_eV": -2.2}], "in_r²SCAN": {"bader_charge_without_and_with_the_hole_e": [0.41, -0.75], "species'_gain_of_bader_electrons_with_the_hole": 0.66, "range_of_the_like_atoms'_initial-state_shifts_from_this_one_eV": [-0.2, 0.26], "correction_for_the_hole's_images_already_included_eV": -0.03}}, {"line": "C 1s", "atom": "C7", "which_is": "C in C3H8N, bonded to 3 H and C", "atoms_like_it_with_itself": 1, "bond_lengths_ang": {"H": [1.09, 1.09, 1.1], "C": [1.53]}, "height_over_the_clean_face's_outermost_heavy_atom_ang": 3.2, "doubt": "With a hole in every cell the work function is under 2 eV, so the species probably draws too many electrons. In one such test, putting the holes twice as far apart cut those by 30%, and the line by 0.11 eV.", "binding_energy_eV": {"r²SCAN": 285.87, "RPBE": 285.77, "PBEsol": 285.69}, "shifts": [{"from": "free Hf(NEtMe)4's C bonded to 3 H and C", "eV": {"r²SCAN": -1.52, "RPBE": -1.66, "PBEsol": -1.51}, "initial-state_part_in_r²SCAN_eV": 0.46, "final-state_part_in_r²SCAN_eV": -1.98}], "in_r²SCAN": {"bader_charge_without_and_with_the_hole_e": [0.09, -1.12], "species'_gain_of_bader_electrons_with_the_hole": 0.64, "correction_for_the_hole's_images_already_included_eV": -0.01}}, {"line": "C 1s", "atom": "C8", "which_is": "C in C3H8N, bonded to 3 H and N", "atoms_like_it_with_itself": 1, "bond_lengths_ang": {"H": [1.1, 1.1, 1.11], "N": [1.44]}, "height_over_the_clean_face's_outermost_heavy_atom_ang": 2.9, "doubt": "With a hole in every cell the work function is under 2 eV, so the species probably draws too many electrons. In one such test, putting the holes twice as far apart cut those by 30%, and the line by 0.11 eV.", "binding_energy_eV": {"r²SCAN": 286.25, "RPBE": 286.17, "PBEsol": 286.08}, "shifts": [{"from": "free Hf(NEtMe)4's C bonded to 3 H and N (the mean of 4 such atoms, at 290.79 eV in r²SCAN, which lie from 290.73 to 290.92)", "eV": {"r²SCAN": -1.83, "RPBE": -1.91, "PBEsol": -1.78}, "initial-state_part_in_r²SCAN_eV": -0.02, "final-state_part_in_r²SCAN_eV": -1.81}], "in_r²SCAN": {"bader_charge_without_and_with_the_hole_e": [0.36, -0.79], "species'_gain_of_bader_electrons_with_the_hole": 0.58, "correction_for_the_hole's_images_already_included_eV": -0.02}}, {"line": "Ti 2p3/2", "atom": "Ti9", "which_is": "surface Ti bonded to 5 N, and to N of the species", "atoms_like_it_with_itself": 2, "bond_lengths_ang": {"N": [2.02, 2.07, 2.1, 2.15, 2.25], "species N": [2.53]}, "height_over_the_clean_face's_outermost_heavy_atom_ang": -0.1, "binding_energy_eV": {"r²SCAN": 454.63, "RPBE": 454.64, "PBEsol": 454.65}, "shifts": [{"from": "the substrate's own line", "eV": {"r²SCAN": -0.1, "RPBE": -0.11, "PBEsol": -0.11}, "initial-state_part_in_r²SCAN_eV": -0.09, "final-state_part_in_r²SCAN_eV": -0.01}], "in_r²SCAN": {"bader_charge_without_and_with_the_hole_e": [1.77, 1.39], "range_of_the_like_atoms'_initial-state_shifts_from_this_one_eV": [0.0, 0.07], "correction_for_the_hole's_images_already_included_eV": 0.0}}, {"line": "Ti 2p3/2", "atom": "Ti10", "which_is": "surface Ti bonded to 5 N, and to N of the species", "atoms_like_it_with_itself": 1, "bond_lengths_ang": {"N": [2.09, 2.13, 2.14, 2.16, 2.3], "species N": [2.01]}, "height_over_the_clean_face's_outermost_heavy_atom_ang": 0.2, "binding_energy_eV": {"r²SCAN": 455.25, "RPBE": 455.19, "PBEsol": 455.17}, "shifts": [{"from": "the substrate's own line", "eV": {"r²SCAN": 0.52, "RPBE": 0.44, "PBEsol": 0.41}, "initial-state_part_in_r²SCAN_eV": 0.53, "final-state_part_in_r²SCAN_eV": -0.01}], "in_r²SCAN": {"bader_charge_without_and_with_the_hole_e": [1.96, 1.58], "correction_for_the_hole's_images_already_included_eV": 0.0}}, {"line": "N 1s", "atom": "N11", "which_is": "surface N bonded to 5 Ti, and to Hf of the species", "atoms_like_it_with_itself": 1, "bond_lengths_ang": {"Ti": [2.2, 2.22, 2.23, 2.23, 2.25], "species Hf": [2.07]}, "height_over_the_clean_face's_outermost_heavy_atom_ang": 0.2, "doubt": "With a hole in every cell the work function is under 2 eV, so the species probably draws too many electrons. In one such test, putting the holes twice as far apart cut those by 30%, and the line by 0.11 eV.", "binding_energy_eV": {"r²SCAN": 397.49, "RPBE": 397.46, "PBEsol": 397.66}, "shifts": [{"from": "the substrate's own line", "eV": {"r²SCAN": 0.27, "RPBE": 0.25, "PBEsol": 0.22}, "initial-state_part_in_r²SCAN_eV": 0.21, "final-state_part_in_r²SCAN_eV": 0.06}], "in_r²SCAN": {"bader_charge_without_and_with_the_hole_e": [-1.88, -1.54], "correction_for_the_hole's_images_already_included_eV": 0.0}}], "agreement_of_the_functionals": {"shifts_whose_sign_they_agree_on": 14, "shifts_whose_sign_they_disagree_on": 0, "their_mean_span": "0.13 eV, or 11% of the shifts' mean size"}, "clean_face's_top_atoms'_binding_energies_in_r²SCAN_eV": ["N bonded to 5 Ti, 0.0 Å deep: 396.83", "Ti bonded to 5 N, 0.2 Å deep: 454.80", "N bonded to 6 Ti, 2.2 Å deep: 397.44", "Ti bonded to 6 N, 2.2 Å deep: 454.55"], "structure": {"about": "In Å, with z along the outward normal. The atoms with lines are numbered, and the rest of the species and the slab's nearest atoms follow.", "cell_ang": [[10.77, 0.0, 0.0], [0.0, 10.77, 0.0], [0.0, 0.0, 22.0]], "atoms": ["Hf1 0.00 0.00 0.00", "N2 3.54 6.77 -0.04", "C3 -1.30 2.77 0.57", "N4 -0.07 2.09 0.15", "N5 1.52 -0.76 1.14", "C6 2.85 -0.37 0.72", "C7 5.72 6.05 0.98", "C8 2.75 5.79 0.67", "Ti9 -1.78 -0.67 -2.29", "Ti10 3.36 6.85 -2.03", "N11 0.40 -0.19 -2.02", "C 1.12 2.91 2.23", "C 1.08 2.81 0.71", "H 0.32 3.53 2.62", "H 1.04 1.92 2.68", "H 2.07 3.35 2.55", "H 2.00 2.34 0.34", "H 1.07 3.83 0.29", "H -2.15 2.40 0.01", "H -1.52 2.64 1.64", "H -1.21 3.85 0.38", "C 4.70 7.16 0.73", "H 5.26 5.17 1.45", "H 6.52 6.39 1.64", "H 6.20 5.72 0.05", "H 4.38 7.54 1.72", "H 5.20 7.99 0.23", "H 1.71 5.81 0.31", "H 2.72 5.99 1.76", "H 3.12 4.76 0.55", "C 3.75 0.21 1.80", "C 1.54 -1.83 2.11", "H 4.01 -0.55 2.55", "H 3.27 1.04 2.31", "H 4.68 0.56 1.36", "H 2.76 0.42 -0.05", "H 3.35 -1.23 0.23", "H 0.53 -2.22 2.28", "H 1.93 -1.51 3.08", "H 2.16 -2.66 1.74", "C -2.15 -2.27 2.23", "C -1.88 -2.12 0.74", "N -1.93 -0.74 0.23", "C -3.18 -0.10 0.62", "H -1.92 -3.29 2.55", "H -3.19 -2.07 2.48", "H -1.53 -1.58 2.82", "H -2.61 -2.74 0.19", "H -0.91 -2.56 0.48", "H -3.22 0.13 1.69", "H -4.04 -0.74 0.37", "H -3.30 0.84 0.08", "N -3.77 -1.05 -2.23", "N -1.66 -0.61 -4.36", "N 5.40 7.25 -2.25", "N -1.25 -2.70 -2.22", "N 2.90 8.92 -2.25", "N 3.73 4.76 -2.25", "N -2.09 1.45 -2.21", "N 1.25 6.43 -2.20", "Ti 0.39 -0.18 -4.22", "Ti 0.00 1.98 -2.26", "Ti 0.86 -2.35 -2.34", "Ti 2.56 0.23 -2.35", "N 3.31 6.84 -4.33", "Ti 5.79 5.17 -2.37", "N 2.08 2.30 -2.21", "Ti -4.17 1.05 -2.37", "Ti 8.26 3.54 -2.37", "Ti -3.32 -3.14 -2.39", "N -0.42 3.98 -2.22", "Ti 1.68 4.38 -2.37", "N 4.56 0.63 -2.20", "N -2.90 -5.18 -2.20", "Ti -3.71 -1.03 -4.36", "Ti -1.23 -2.66 -4.37"]}, "run_times": ["the ground state of a slab in VASP, in PBEsol and then RPBE and then r²SCAN (153 atoms): 3,524 s on 16 vCPUs (AMD EPYC).", "a core hole of a slab in VASP, in PBEsol and then RPBE and then r²SCAN, 11 runs (153 atoms): 2,803 to 4,928 s each on 16 vCPUs (AMD EPYC, Intel Xeon)."]}